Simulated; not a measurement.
{"formula": "RbP2IO8", "space_group": "C2/m", "property": "band gap", "method": {"name": "HSE06, without phonons or spin–orbit coupling, but for the values that name the coupling", "program": "dft", "known_error": "In our tests on 150 semiconductors to which it gave 1 to 4 eV, HSE06 missed the measured gap by 0.3 eV on average, and was up to about 1 eV too narrow in ionic ones."}, "notes": ["HSE06's band edges were sought on its k-mesh, at points where the ground state's bands lie at or near their edges, and where its own levels pointed to a narrower gap. So a place that symmetry doesn't fix is usually taken from those bands, and is only rough.", "The change that spin–orbit coupling makes to the gap is from HSE06 made self-consistent with it.", "In our tests on 16 gaps under 4 eV, HSE06 with the coupling was 0.2 eV narrower than measured on average, and it can be 1 eV narrower in an ionic crystal.", "Coordinates of k are in the reciprocal axes of the conventional cell."], "structure": {"cell": {"a": 8.272, "b": 5.333, "c": 8.547, "beta": 95.64}, "sites": [["Rb", "2a", 0, 0, 0], ["P", "4i", 0.3742, 0, 0.6992], ["I", "2c", 0, 0, 0.5], ["O", "4i", 0.2488, 0, 0.5492], ["O", "4i", 0.3094, 0, 0.854], ["O", "8j", 0.0152, 0.2639, 0.3201]], "relaxed_in": "r²SCAN", "starting_structure": "a calculated one from the Alexandria database"}, "values": {"band_gap_eV": 3.7, "gap_type": "indirect", "valence_top_at": "near k = (0, 0.4, 0.5)", "conduction_bottom_at": "zone-boundary point k = (1, 0, −0.5)", "least_direct_gap_eV": 3.95, "least_direct_gap_at": "near k = (0.11, 0.44, 0.33)", "band_gap_with_spin_orbit_eV": 3.4, "least_direct_gap_with_spin_orbit_eV": 3.61}, "ground_state": {"method": "r²SCAN", "program": "dft", "energy_above_hull_meV_per_atom": 32, "band_gap_eV": 2.96, "band_gap_with_spin_orbit_eV": 2.69, "magnetic_order": "none"}, "run_times": {"this_property": ["HSE06 single point with band energies, 2 runs (12 atoms): 14 s (50 k-points, bands at 8 k-points) and 15 s (24 k-points, bands at 2 k-points) on 16 vCPUs (Intel Xeon).", "HSE06+SOC single point with band energies (12 atoms, 24 k-points, bands at 2 k-points): 82 s on 16 vCPUs (Intel Xeon).", "Together these used 30 vCPU-minutes."]}}